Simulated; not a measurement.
{"formula": "Sc2PdGe", "space_group": "Fm-3m", "property": "Bader charges", "method": {"name": "r²SCAN, with Bader's analysis of the density", "program": "our DFT code", "known_error": "In our tests on over 100 crystals, our DFT code's and VASP's mean charges of an element differed by 0.01 e in the median, and by about 0.3 e at most, in perchlorates, where our DFT code's match a calculation with all the electrons."}, "notes": ["A Bader charge is not an oxidation state: in a salt it's usually smaller, and in an alloy it also counts how the atoms share the space.", "Our own script averages the atoms' charges, and gives any maximum of the density on a bond between two like atoms of a non-metal or metalloid to those atoms.", "Electrons between the atoms, as in an electride, count as an atom's unless the density has a maximum there."], "values": {"mean_charges_e": {"Sc": 1.54, "Pd": -1.52, "Ge": -1.56}, "mean_basin_volumes_Å3": {"Sc": 11.3, "Pd": 24.9, "Ge": 25.7}}, "structure": {"cell": {"a": 6.638}, "sites": [["Sc", "8c", 0.25, 0.25, 0.25], ["Pd", "4a", 0, 0, 0], ["Ge", "4b", 0.5, 0.5, 0.5]], "relaxed_in": "r²SCAN", "starting_structure": "a calculated one from the Alexandria database"}, "ground_state": {"method": "r²SCAN", "program": "our DFT code", "energy_above_hull_meV_per_atom": 86, "magnetic_order": "none"}, "notes_on_the_results": {"notes": ["The remaining notes are on the crystal's structure and ground state.", "Another structure of this formula, one from Alexandria in space group P2_1/m, lies 72 meV per atom below the crystal."]}, "run_times": {"this_property": ["Our DFT code, r²SCAN single point with Bader charges (4 atoms, 14×14×14 k-mesh): 11 s on 4 vCPUs (Intel Xeon)."]}}